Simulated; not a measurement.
{"formula": "YFe3Co2", "space_group": "P6/mmm", "property": "magnetocrystalline anisotropy and orbital moments", "method": {"name": "r²SCAN with spin–orbit coupling, in the projected form, by second variation, summed by tetrahedra, without the spins' canting", "program": "dft", "known_error": "On 20 ferromagnetic metals in our tests, given their measured structures and orders, it had the measured easy direction for 16 and the anisotropy constant within a factor of two for 10, but another order can reverse its sign. r²SCAN has no unique form for spins that can tilt. On 60 random magnets with small cells, in the DFT code but with smearing, older PAW data and coarser k-meshes, the spin–orbit part in its multicollinear form, which we trust less, differed from the projected form's by a median of 21%, and had the other sign for 6."}, "notes": ["The anisotropy is for 0 K, and includes the dipolar energy. We haven't tested the orbital moments against measurements.", "The remaining notes are on the crystal's structure and ground state.", "r²SCAN puts the magnetic metals Cr, Fe and Co too low in energy beside many of their compounds, so one that has been made can seem unstable, most of all where that element is among its competing phases.", "r²SCAN can give a metal moments that are too large, or that the real one lacks, and can choose the wrong order."], "values": {"anisotropy_constant_MJ_per_m3": -0.87, "anisotropy_energy_meV_per_magnetic_atom": -0.095, "easy_plane_at_right_angles_to": "c", "direction_is_clear_of_the_k_point_error": true, "field_that_turns_it_out_of_the_plane_T": 1.5, "spin_magnetisation_T": 1.45, "orbital_moments_μB": {"spins along c": {"Y": -0.032, "Fe": 0.044, "Co": 0.092}, "spins along a": {"Y": -0.011, "Fe": 0.053, "Co": 0.072}}}, "structure": {"cell": {"a": 5.058, "c": 3.93}, "sites": [["Y", "1a", 0, 0, 0], ["Fe", "3g", 0.5, 0, 0.5], ["Co", "2c", "1/3", "2/3", 0]], "relaxed_in": "r²SCAN", "starting_structure": "a calculated one from the Alexandria database"}, "ground_state": {"method": "r²SCAN", "program": "dft", "energy_above_hull_meV_per_atom": 70, "magnetic_order": "ferromagnetic"}, "notes_on_the_results": {"notes": ["Spin–orbit coupling is added to the collinear state by second variation. In r²SCAN the spin moments within atomic spheres are Y −0.31, Fe 2.84, Co 1.86 μB. The magnetic atoms are taken to be those of Fe and Co.", "The spins lie in the plane at right angles to c. Along c they cost 0.095 meV per magnetic atom more, so K = −0.87 MJ/m³, to within about 0.02 from the k-points and how they are summed.", "In meV per magnetic atom, the energy along a less that along c is made of −0.113 from spin–orbit coupling in second variation with smearing, +0.004 from removing the smearing and +0.015 from the dipolar fields between the atoms (without a sample's shape). Half the change in each element's spin–orbit energy is Y +0.029, Fe −0.131, Co −0.009. That splits what two elements cause together equally between them, and would add up to the first part if second order were exact.", "Orbital moments are means over a site's atoms, projected on orthogonalised (Löwdin) atomic orbitals, in second variation, and positive where parallel to the atom's spin.", "As a magnet it has no easy axis, and so no magnetic hardness.", "The dipolar part is summed over the spin density of the run without spin–orbit coupling. It leaves out each atom's field on itself, taking an atom to be all the points that lie nearest to it. With touching spheres as the atoms, it would be +0.016 meV per magnetic atom, in place of +0.015.", "In its projected form, r²SCAN sees the spin density only along the direction that is being tested, so a tilt of the spins away from that direction has no exchange field. Symmetry lets the spins cant when they lie along some of these directions. The projected form leaves out the energy of that canting, which can exceed the whole anisotropy, and reverse its sign.", "The finest k-mesh has 5,120 points. The directions' energies are summed on it by tetrahedra, which have no smearing but converge more slowly with the k-mesh. The density, the spin and orbital moments and the elements' shares have a Gaussian smearing of 0.1 eV. The PAW data and the cutoff, of 561 eV, are the defaults of the DFT code."]}, "run_times": {"this_property": ["r²SCAN single point (6 atoms, 640 k-points, spin-polarised): 17 s on 4 vCPUs (Intel Xeon).", "NumPy and SciPy, dipolar sum over the spin density: 4 s on 4 vCPUs (Intel Xeon).", "r²SCAN single point with force-theorem magnetic anisotropy, continued from the converged state (6 atoms, 640 k-points, 5,120-point k-mesh for the non-self-consistent bands, spin-polarised): 2.1 min on 4 vCPUs (Intel Xeon).", "Together these used 9.8 vCPU-minutes."]}}